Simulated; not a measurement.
{"formula": "CoRh3Pt12", "space_group": "P4/mmm", "property": "Bader charges", "method": {"name": "r²SCAN, with Bader's analysis of the density", "program": "our DFT code", "known_error": "In our tests on over 100 crystals, our DFT code's and VASP's mean charges of an element differed by 0.01 e in the median, and by about 0.3 e at most, in perchlorates, where our DFT code's match a calculation with all the electrons."}, "notes": ["Sites are numbered by element in the order of the structure's list, and are given only where an element's atoms differ by 0.05 e or more.", "A Bader charge is not an oxidation state: in a salt it's usually smaller, and in an alloy it also counts how the atoms share the space.", "Our own script averages the atoms' charges, and gives any maximum of the density on a bond between two like atoms of a non-metal or metalloid to those atoms.", "Electrons between the atoms, as in an electride, count as an atom's unless the density has a maximum there.", "The values leave out spin–orbit coupling.", "The remaining notes are on the crystal's structure and ground state.", "r²SCAN puts the magnetic metals Cr, Fe and Co too low in energy beside many of their compounds, so one that has been made can seem unstable, most of all where that element is among its competing phases.", "The magnetic orders were compared without spin–orbit coupling, which is strong on Rh, and can change which is lowest.", "r²SCAN can give a metal moments that are too large, or that the real one lacks, and can choose the wrong order."], "structure": {"cell": {"a": 3.898, "c": 15.627}, "sites": [["Co", "1a", 0, 0, 0], ["Rh", "1b", 0, 0, 0.5], ["Rh", "2g", 0, 0, 0.2504], ["Pt", "1c", 0.5, 0.5, 0], ["Pt", "1d", 0.5, 0.5, 0.5], ["Pt", "2h", 0.5, 0.5, 0.2477], ["Pt", "4i", 0, 0.5, 0.122], ["Pt", "4i", 0, 0.5, 0.3744]], "relaxed_in": "r²SCAN", "starting_structure": "a calculated one from the Alexandria database"}, "values": {"mean_charges_e": {"Co": 0.78, "Rh": 0.28, "Pt": -0.13}, "charges_of_unlike_sites_e": {"Pt1": -0.22, "Pt2": -0.09, "Pt3": -0.11, "Pt4": -0.18, "Pt5": -0.09}, "mean_basin_volumes_Å3": {"Co": 9.7, "Rh": 13.4, "Pt": 15.6}}, "ground_state": {"method": "r²SCAN", "program": "our DFT code", "energy_above_hull_meV_per_atom": 12, "magnetic_order": "ferromagnetic"}, "run_times": {"this_property": ["Our DFT code, r²SCAN single point with Bader charges (16 atoms, 1,152 k-points, spin-polarised): 2.0 min on 16 vCPUs (AMD EPYC)."]}}